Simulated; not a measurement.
{"material": "amorphous Lu₂O₃ on monolayer WSe₂", "family": "amorphous insulators on monolayer channels", "design": {"channel": "WSe2", "host": "Lu", "guest": null, "share": 0.2, "nitrogen": 0}, "what": "one periodic stack of amorphous Lu₂O₃ and monolayer WSe₂, with two interfaces", "formula": "Lu48W12H8O76Se24", "method": "A stack is periodic, with one perfect trigonal prismatic sheet of 12 formula units between the two faces of a film of the insulator. The film was melted and quenched alone by the learned potential PET-MAD, with every mass set to 25 u, and four hydrogens on each face, which extra anions balance (two H₂O in an oxide). Restraints kept it within 21 Å, the anions apart, and each hydrogen on an anion near its face. That potential, with D3's dispersion, laid the sheet on the film and set the stack's height. Then r²SCAN+rVV10 relaxed its atoms for up to about eight steps at Γ, and r²SCAN at one other k-point lined up the sheet and the film's middle by the potentials at their atoms. The insulator's edges are medians over 6 cells of the glass alone, which PET-MAD quenched and r²SCAN relaxed. They are from PBE0 with 1/ε∞ of exact exchange, in one snapshot of PET-MAD's zero-point and 300 K vibrations. The sheet is cut from the 2H crystal, as r²SCAN+rVV10 relaxes that. Its edges are the free sheet's in HSE06, each moved as spin–orbit coupling moves r²SCAN's. The code is our DFT code, but for the crystal, the spin–orbit shifts and the glass's ε∞, which are VASP's.", "check_against_measurements": {"summary": "This method failed its check, against 20 barriers for holes by photoemission on MoS₂ and WS₂ of one or more layers. A change of insulator was 1.31 eV off (root mean square), where 0.5 was allowed and predicting no change gives 1.28. The values were 1.0 eV off, and the worst, one each of TiO₂ and ZnO, 2.5 eV. Three changes of channel on silica were 0.95 eV off, against 0.57. Six conduction edges by internal photoemission were from 0.4 eV too low to 1.4 eV too high. These figures are from before hydrogen was tethered to the anions in the melt. The channel's gap, which the barrier for electrons subtracts, is unchecked, as are the density, the permittivity and the bonds.", "properties": {}}, "caveats": ["The barriers rest on the dipoles of the film's faces, which the potential and the assumed amount of hydrogen set, and the standard errors leave that out. The potential feels no long-range field, and nothing keeps a film unpolarised. So a stack's barriers are for the film's middle, between faces whose own can differ by 2 eV. An insulator that is grown on a sheet may meet it quite differently, and its screening of the sheet's gap isn't included.", "A stack has a gap if r²SCAN gives it over 0.3 eV at its one k-point. The others are averaged in, and the mean is unsound if they are the majority.", "By our own rule, a cell is partly crystallised if its cations' strongest Bragg peak is over half a perfect crystal's. Glassy ones have 0.15 to 0.4 of it, and some lie between.", "The hybrid's gaps of these glasses can miss those of real films by about 2 eV either way. Silica's is 9.9 eV against a measured 8.9 (Afanas'ev and Stesmans, 2000).", "The quick quench leaves defects in some films, such as molecules of water, or silicon with under four anions."], "this_stack": {"electron_barrier_ev": 1.949, "hole_barrier_ev": 1.783, "r2scan_gap_at_one_k_point_ev": 2.062}, "mean_of_all_stacks": {"electron_barrier_ev": 2.285, "hole_barrier_ev": 1.447, "percent_with_a_gap": 100.0}, "partly_crystallised": false, "strongest_bragg_peak_of_the_cations": 0.247, "closest_pair_across_without_hydrogen": {"atoms": "Se–O", "angstrom": 2.99}, "hydrogens_on_no_anion": 0, "oxygens_with_two_or_more_hydrogens": 0, "quench_ps": 15.3, "structure_from_learned_potential": {"lattice_angstrom": [[11.424, 0.0, 0.0], [-5.712, 9.894, 0.0], [0.0, 0.0, 24.111]], "sites_fractional": [["W", 0.1719, 0.6918, 0.0705], ["Se", 0.8367, 0.3589, 0.0032], ["Se", 0.8359, 0.3569, 0.1394], ["W", 0.3369, 0.0241, 0.0715], ["Se", 0.0046, 0.6917, 0.002], ["Se", 0.0066, 0.6921, 0.1396], ["W", 0.1702, 0.1903, 0.0714], ["Se", 0.8376, 0.8563, 0.0017], ["Se", 0.8379, 0.8592, 0.14], ["W", 0.3375, 0.5249, 0.0719], ["Se", 0.0055, 0.1916, 0.0016], ["Se", 0.0036, 0.1899, 0.1393], ["W", 0.504, 0.8574, 0.0709], ["Se", 0.1708, 0.5237, 0.0021], ["Se", 0.1697, 0.5248, 0.1396], ["W", 0.5034, 0.3571, 0.0722], ["Se", 0.1707, 0.0242, 0.0026], ["Se", 0.1708, 0.0249, 0.1408], ["W", 0.6713, 0.6921, 0.0716], ["Se", 0.3371, 0.3575, 0.0038], ["Se", 0.336, 0.3569, 0.1405], ["W", 0.8388, 0.0244, 0.07], ["Se", 0.5039, 0.6908, 0.0027], ["Se", 0.5046, 0.6917, 0.1407], ["W", 0.6693, 0.1906, 0.0707], ["Se", 0.338, 0.8586, 0.0016], ["Se", 0.3378, 0.8573, 0.1402], ["W", 0.8383, 0.5258, 0.0716], ["Se", 0.5027, 0.1912, 0.0025], ["Se", 0.5037, 0.1902, 0.1405], ["W", 0.0047, 0.8586, 0.0713], ["Se", 0.6707, 0.5243, 0.0031], ["Se", 0.6708, 0.5247, 0.1403], ["W", 0.0039, 0.3573, 0.071], ["Se", 0.6706, 0.0243, 0.0015], ["Se", 0.6731, 0.025, 0.1379], ["Lu", 0.8521, 0.2408, 0.3106], ["O", 0.2255, 0.9033, 0.7754], ["O", 0.9962, 0.3602, 0.2466], ["Lu", 0.5823, 0.589, 0.5102], ["O", 0.9117, 0.6894, 0.3723], ["O", 0.2925, 0.1006, 0.523], ["O", 0.2797, 0.6408, 0.6073], ["O", 0.4184, 0.1964, 0.3983], ["Lu", 0.5552, 0.9413, 0.7478], ["Lu", 0.3137, 0.852, 0.6294], ["O", 0.74, 0.7319, 0.2805], ["Lu", 0.5915, 0.5781, 0.7092], ["O", 0.99, 0.4788, 0.3451], ["O", 0.8425, 0.3814, 0.6578], ["O", 0.9904, 0.245, 0.3704], ["Lu", 0.366, 0.5856, 0.8356], ["O", 0.2915, 0.2594, 0.658], ["Lu", 0.1628, 0.0562, 0.6085], ["O", 0.6302, 0.5933, 0.6064], ["Lu", 0.0385, 0.7766, 0.7314], ["O", 0.965, 0.5467, 0.4587], ["Lu", 0.0409, 0.5626, 0.262], ["Lu", 0.0546, 0.5624, 0.611], ["Lu", 0.2778, 0.6244, 0.7095], ["O", 0.9992, 0.9208, 0.673], ["O", 0.2254, 0.6394, 0.8696], ["O", 0.7808, 0.6813, 0.4747], ["Lu", 0.9409, 0.2709, 0.7041], ["O", 0.4664, 0.4256, 0.2526], ["Lu", 0.4743, 0.7792, 0.4091], ["Lu", 0.8325, 0.7736, 0.6224], ["Lu", 0.4241, 0.1828, 0.6998], ["Lu", 0.714, 0.9098, 0.2911], ["O", 0.9652, 0.898, 0.793], ["Lu", 0.1705, 0.4389, 0.3659], ["O", 0.8189, 0.6312, 0.6966], ["O", 0.8825, 0.3391, 0.7731], ["O", 0.4099, 0.7454, 0.7828], ["Lu", 0.0985, 0.678, 0.3916], ["O", 0.9557, 0.1631, 0.4848], ["O", 0.5665, 0.1102, 0.7019], ["Lu", 0.2542, 0.3315, 0.7355], ["O", 0.2506, 0.5896, 0.2847], ["Lu", 0.8626, 0.0474, 0.4119], ["O", 0.3134, 0.2072, 0.8828], ["O", 0.2401, 0.3938, 0.4472], ["O", 0.5074, 0.0458, 0.4659], ["O", 0.1467, 0.7529, 0.304], ["O", 0.8773, 0.5934, 0.2573], ["O", 0.4761, 0.5109, 0.8869], ["O", 0.1159, 0.2039, 0.5724], ["Lu", 0.8938, 0.0642, 0.5679], ["Lu", 0.1659, 0.1989, 0.4833], ["Lu", 0.5177, 0.229, 0.5006], ["Lu", 0.3159, 0.854, 0.8431], ["O", 0.3878, 0.9306, 0.3637], ["Lu", 0.7225, 0.189, 0.8257], ["O", 0.2629, 0.3351, 0.332], ["O", 0.7659, 0.1532, 0.5449], ["O", 0.4045, 0.7822, 0.4961], ["O", 0.289, 0.0114, 0.6545], ["Lu", 0.2591, 0.5689, 0.5001], ["O", 0.1538, 0.8509, 0.4447], ["O", 0.8947, 0.6191, 0.5835], ["O", 0.3992, 0.5384, 0.6766], ["O", 0.1628, 0.7772, 0.5608], ["O", 0.7153, 0.2951, 0.4471], ["Lu", 0.3709, 0.8216, 0.2913], ["Lu", 0.6645, 0.1479, 0.6227], ["Lu", 0.8766, 0.979, 0.7262], ["O", 0.6886, 0.8602, 0.5703], ["O", 0.5218, 0.0135, 0.8266], ["O", 0.4855, 0.9811, 0.5788], ["Lu", 0.508, 0.7134, 0.617], ["Lu", 0.7158, 0.461, 0.6222], ["Lu", 0.0421, 0.4911, 0.8291], ["O", 0.5017, 0.3961, 0.4803], ["O", 0.8369, 0.0998, 0.6504], ["O", 0.2528, 0.629, 0.4106], ["O", 0.0706, 0.4416, 0.5446], ["Lu", 0.9576, 0.7945, 0.2965], ["Lu", 0.6665, 0.5246, 0.2735], ["Lu", 0.0782, 0.1385, 0.3199], ["O", 0.9703, 0.6072, 0.7882], ["Lu", 0.7908, 0.4507, 0.7459], ["O", 0.3965, 0.5405, 0.5507], ["O", 0.1205, 0.4239, 0.6692], ["O", 0.5947, 0.3909, 0.6982], ["O", 0.6063, 0.2786, 0.5806], ["O", 0.7612, 0.0535, 0.7706], ["O", 0.6382, 0.5041, 0.3622], ["Lu", 0.4318, 0.3975, 0.3957], ["O", 0.6953, 0.793, 0.6891], ["O", 0.7041, 0.3009, 0.3284], ["O", 0.1359, 0.9939, 0.3046], ["O", 0.2254, 0.9417, 0.8864], ["O", 0.1059, 0.0882, 0.4085], ["O", 0.5136, 0.7745, 0.325], ["Lu", 0.6044, 0.9541, 0.5148], ["Lu", 0.9745, 0.7321, 0.5072], ["O", 0.516, 0.6166, 0.4262], ["O", 0.6794, 0.8862, 0.446], ["Lu", 0.7984, 0.4613, 0.3889], ["O", 0.9005, 0.3109, 0.8794], ["Lu", 0.2481, 0.4026, 0.6098], ["Lu", 0.572, 0.131, 0.3823], ["O", 0.4505, 0.8165, 0.6768], ["O", 0.8643, 0.9113, 0.3539], ["Lu", 0.8974, 0.3233, 0.4925], ["O", 0.4602, 0.4904, 0.7805], ["O", 0.1967, 0.47, 0.7814], ["O", 0.0498, 0.1778, 0.7391], ["O", 0.14, 0.6965, 0.683], ["O", 0.5613, 0.975, 0.2558], ["O", 0.972, 0.9141, 0.5582], ["O", 0.3326, 0.2101, 0.773], ["O", 0.7139, 0.0609, 0.3595], ["Lu", 0.4812, 0.3518, 0.8342], ["Lu", 0.7318, 0.7148, 0.3936], ["Lu", 0.2378, 0.0114, 0.3803], ["O", 0.8974, 0.0934, 0.2712], ["Lu", 0.3117, 0.9167, 0.5047], ["O", 0.6552, 0.3383, 0.8144], ["Lu", 0.1849, 0.0346, 0.8239], ["H", 0.2988, 0.5513, 0.2663], ["H", 0.3815, 0.3818, 0.2728], ["H", 0.575, 0.034, 0.2252], ["H", 0.0027, 0.3018, 0.2196], ["H", 0.3115, 0.1416, 0.9089], ["H", 0.9076, 0.304, 0.9189], ["H", 0.9096, 0.8385, 0.822], ["H", 0.4581, 0.4895, 0.9257]]}, "structure_after_r2scan": {"lattice_angstrom": [[11.424, 0.0, 0.0], [-5.712, 9.894, 0.0], [0.0, 0.0, 24.111]], "sites_fractional": [["W", 0.1668, 0.7282, 0.0676], ["Se", 0.8329, 0.3967, 0.9982], ["Se", 0.8308, 0.3932, 0.1368], ["W", 0.3326, 0.0591, 0.0672], ["Se", 0.0005, 0.7278, 0.9981], ["Se", 0.0011, 0.7291, 0.1372], ["W", 0.168, 0.2268, 0.0673], ["Se", 0.8316, 0.8911, 0.9979], ["Se", 0.8325, 0.8944, 0.1374], ["W", 0.3318, 0.559, 0.0685], ["Se", 0.0007, 0.2266, 0.9984], ["Se", 0.9997, 0.2244, 0.1347], ["W", 0.4989, 0.8931, 0.0676], ["Se", 0.1652, 0.5595, 0.9991], ["Se", 0.1633, 0.5597, 0.1373], ["W", 0.4976, 0.393, 0.0683], ["Se", 0.1651, 0.0585, 0.9984], ["Se", 0.1669, 0.0602, 0.1371], ["W", 0.6658, 0.7272, 0.0685], ["Se", 0.332, 0.3941, 0.9985], ["Se", 0.3316, 0.3924, 0.1379], ["W", 0.8327, 0.0585, 0.0664], ["Se", 0.4981, 0.7256, 0.9989], ["Se", 0.4986, 0.7268, 0.1377], ["W", 0.6657, 0.2289, 0.0664], ["Se", 0.3332, 0.8928, 0.9978], ["Se", 0.3334, 0.8937, 0.1373], ["W", 0.8346, 0.5617, 0.0684], ["Se", 0.4981, 0.2277, 0.9978], ["Se", 0.4991, 0.2263, 0.1368], ["W", 0.9991, 0.8936, 0.0676], ["Se", 0.6673, 0.5606, 0.0001], ["Se", 0.6661, 0.5595, 0.1375], ["W", 0.9973, 0.3929, 0.0677], ["Se", 0.6654, 0.0602, 0.9975], ["Se", 0.6686, 0.0636, 0.1346], ["Lu", 0.8529, 0.2373, 0.3135], ["O", 0.2255, 0.8992, 0.7764], ["O", 0.9653, 0.3459, 0.2391], ["Lu", 0.5788, 0.566, 0.5115], ["O", 0.9072, 0.6748, 0.3718], ["O", 0.2937, 0.0854, 0.525], ["O", 0.2775, 0.6262, 0.6072], ["O", 0.4166, 0.1831, 0.3952], ["Lu", 0.5628, 0.9301, 0.7469], ["Lu", 0.3166, 0.8427, 0.6289], ["O", 0.7411, 0.7224, 0.2791], ["Lu", 0.5915, 0.5713, 0.7117], ["O", 0.9868, 0.4646, 0.3465], ["O", 0.8455, 0.3744, 0.66], ["O", 0.9916, 0.2359, 0.3721], ["Lu", 0.3683, 0.5812, 0.8369], ["O", 0.2914, 0.2469, 0.6593], ["Lu", 0.1652, 0.0445, 0.6098], ["O", 0.63, 0.5846, 0.6081], ["Lu", 0.0417, 0.7704, 0.7309], ["O", 0.9633, 0.5346, 0.4598], ["Lu", 0.0384, 0.5487, 0.2644], ["Lu", 0.0522, 0.5506, 0.6127], ["Lu", 0.2779, 0.6147, 0.7109], ["O", 0.0002, 0.9121, 0.6736], ["O", 0.2286, 0.6376, 0.8708], ["O", 0.778, 0.6609, 0.4749], ["Lu", 0.9425, 0.2609, 0.7078], ["O", 0.4763, 0.4017, 0.2447], ["Lu", 0.4758, 0.7656, 0.4125], ["Lu", 0.8307, 0.7663, 0.6233], ["Lu", 0.4269, 0.173, 0.7015], ["Lu", 0.7165, 0.9007, 0.2915], ["O", 0.9662, 0.8892, 0.7947], ["Lu", 0.1723, 0.4281, 0.3698], ["O", 0.8203, 0.6244, 0.698], ["O", 0.8848, 0.3347, 0.7754], ["O", 0.4113, 0.7382, 0.7836], ["Lu", 0.0955, 0.6651, 0.3933], ["O", 0.9588, 0.1513, 0.4856], ["O", 0.5715, 0.1017, 0.7041], ["Lu", 0.2563, 0.3236, 0.7366], ["O", 0.247, 0.5704, 0.2858], ["Lu", 0.8634, 0.0366, 0.4123], ["O", 0.3068, 0.2128, 0.8832], ["O", 0.2402, 0.383, 0.4489], ["O", 0.5084, 0.0326, 0.467], ["O", 0.1477, 0.741, 0.306], ["O", 0.8807, 0.5873, 0.2534], ["O", 0.5027, 0.5264, 0.8843], ["O", 0.1188, 0.1922, 0.5728], ["Lu", 0.8978, 0.0566, 0.5694], ["Lu", 0.1694, 0.1873, 0.4839], ["Lu", 0.5197, 0.2132, 0.5056], ["Lu", 0.3195, 0.8521, 0.8425], ["O", 0.3913, 0.9207, 0.364], ["Lu", 0.724, 0.1827, 0.8264], ["O", 0.2658, 0.3288, 0.3322], ["O", 0.7687, 0.1445, 0.5461], ["O", 0.4082, 0.7713, 0.4999], ["O", 0.2895, 0.999, 0.6568], ["Lu", 0.2585, 0.559, 0.5039], ["O", 0.1516, 0.8398, 0.4444], ["O", 0.8955, 0.6113, 0.5854], ["O", 0.3999, 0.5282, 0.6774], ["O", 0.1639, 0.764, 0.5605], ["O", 0.713, 0.2834, 0.4502], ["Lu", 0.3717, 0.8022, 0.2946], ["Lu", 0.6703, 0.1411, 0.625], ["Lu", 0.8805, 0.9701, 0.7286], ["O", 0.694, 0.8528, 0.5738], ["O", 0.527, 0.0035, 0.8262], ["O", 0.4905, 0.9766, 0.5805], ["Lu", 0.5049, 0.6998, 0.6164], ["Lu", 0.7173, 0.4535, 0.6248], ["Lu", 0.0437, 0.4871, 0.8309], ["O", 0.4938, 0.3729, 0.4812], ["O", 0.8419, 0.0929, 0.6521], ["O", 0.2533, 0.6209, 0.4131], ["O", 0.0672, 0.4283, 0.5464], ["Lu", 0.9568, 0.7843, 0.2972], ["Lu", 0.6711, 0.5135, 0.2745], ["Lu", 0.081, 0.1305, 0.3201], ["O", 0.9723, 0.6031, 0.7896], ["Lu", 0.7927, 0.4448, 0.7475], ["O", 0.3957, 0.5251, 0.5518], ["O", 0.1239, 0.4113, 0.6723], ["O", 0.5954, 0.3839, 0.7006], ["O", 0.6072, 0.2698, 0.5846], ["O", 0.7692, 0.0524, 0.7708], ["O", 0.6341, 0.4948, 0.3625], ["Lu", 0.4302, 0.3819, 0.396], ["O", 0.6956, 0.7873, 0.694], ["O", 0.7033, 0.2943, 0.331], ["O", 0.1352, 0.984, 0.3031], ["O", 0.2378, 0.9498, 0.8871], ["O", 0.1107, 0.0798, 0.4081], ["O", 0.5186, 0.7614, 0.3287], ["Lu", 0.6073, 0.9433, 0.5174], ["Lu", 0.974, 0.7227, 0.5095], ["O", 0.5158, 0.6026, 0.4297], ["O", 0.6817, 0.876, 0.447], ["Lu", 0.7932, 0.451, 0.3932], ["O", 0.9003, 0.3072, 0.8816], ["Lu", 0.2469, 0.3887, 0.6112], ["Lu", 0.5716, 0.12, 0.3843], ["O", 0.4497, 0.804, 0.6771], ["O", 0.8668, 0.9011, 0.3542], ["Lu", 0.8998, 0.311, 0.4927], ["O", 0.4557, 0.4805, 0.7814], ["O", 0.197, 0.463, 0.7839], ["O", 0.0536, 0.1682, 0.7428], ["O", 0.1418, 0.687, 0.6839], ["O", 0.5537, 0.9373, 0.2496], ["O", 0.9727, 0.9017, 0.5586], ["O", 0.3373, 0.203, 0.7744], ["O", 0.7151, 0.0518, 0.3584], ["Lu", 0.4833, 0.348, 0.8357], ["Lu", 0.7297, 0.705, 0.3956], ["Lu", 0.2382, 0.998, 0.3783], ["O", 0.9018, 0.0906, 0.2713], ["Lu", 0.3097, 0.9034, 0.5034], ["O", 0.6551, 0.3313, 0.8162], ["Lu", 0.1847, 0.0324, 0.8237], ["H", 0.2958, 0.5305, 0.269], ["H", 0.3934, 0.3648, 0.266], ["H", 0.5723, 0.0075, 0.2233], ["H", 0.9746, 0.2707, 0.2262], ["H", 0.3065, 0.1467, 0.9086], ["H", 0.9221, 0.2863, 0.9174], ["H", 0.9116, 0.8218, 0.8219], ["H", 0.5257, 0.5412, 0.923]]}, "definitions": "The barrier for holes is the channel's valence edge less the insulator's, and that for electrons is the insulator's conduction edge less the channel's. By our own rule, the glass's valence edge passes over one filled level for every 20 anions, which in oxides usually puts it 0.2 to 0.7 eV under the highest, and with nitrogen can put it further. Its conduction edge passes over up to as many empty levels that are spread over fewer than ten atoms.", "run_times": ["r²SCAN and HSE06 on the channel in our DFT code, 2 runs (3 to 12 atoms): 24 to 45 s each on 16 vCPUs (AMD EPYC, Intel Xeon).", "melt, quench and vibrations of the glass with PET-MAD, 6 runs (100 atoms): 776 to 1,995 s each on 4 vCPUs (AMD EPYC, Intel Xeon).", "r²SCAN relaxation of the glass in our DFT code, 6 runs (100 atoms): 135 to 831 s each on 16 vCPUs (AMD EPYC).", "levels of the glass in our DFT code, once with HSE06 and twice with dielectric-dependent PBE0, 6 runs (100 atoms): 531 to 915 s each on 16 vCPUs (AMD EPYC, Intel Xeon).", "melt and quench of the film with PET-MAD, 16 runs (132 atoms): 751 to 2,851 s each on 4 vCPUs (AMD EPYC, Intel Xeon).", "relaxation of the sheet on the film with PET-MAD and D3, 16 runs (168 atoms): 379 to 707 s each on 4 vCPUs (AMD EPYC).", "r²SCAN+rVV10 relaxation of the stack in our DFT code, 16 runs (168 atoms): 121 to 255 s each on 16 vCPUs (AMD EPYC, Intel Xeon)."]}